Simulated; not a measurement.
{"formula": "Au2GeTe", "space_group": "R-3m", "property": "electric field gradients and quadrupole couplings", "method": {"name": "r²SCAN", "program": "dft", "known_error": "These runs use's own PAW data, which differ from the ground state's."}, "notes": ["The gradients are for atoms at rest. Vzz is the tensor's principal value of largest size. A coupling is the size of eQVzz/h, for the isotope's tabulated quadrupole moment Q (Stone, IAEA, INDC(NDS)-0833, 2021).", "Spin–orbit coupling is left out, which can move the gradients at and beside Au and Te. In our tests it moved some heavy elements' by next to nothing, and Bi's in Bi₂Se₃ by over half."], "caution": "Some of these results are doubtful; see the notes after them.", "structure": {"cell": {"a": 4.045, "c": 18.197}, "sites": [["Au", "6c", 0, 0, 0.2609], ["Ge", "3a", 0, 0, 0], ["Te", "3b", 0, 0, 0.5]], "relaxed_in": "r²SCAN", "starting_structure": "a calculated one from the Alexandria database"}, "values": {"sites": {"Au": {"Vzz_1e21_V_per_m2": 2.72, "asymmetry": 0.0, "Vzz_axis": "along c", "isotope": "197Au", "quadrupole_coupling_size_MHz": 36.0, "highest_NQR_line_MHz": 18.0}, "Ge": {"Vzz_1e21_V_per_m2": 7.5, "asymmetry": 0.0, "isotope": "73Ge", "quadrupole_coupling_size_MHz": 35.6, "highest_NQR_line_MHz": 5.93}, "Te": {"Vzz_1e21_V_per_m2": 12.9, "asymmetry": 0.0}}}, "ground_state": {"method": "r²SCAN", "program": "dft", "energy_above_hull_meV_per_atom": 136, "magnetic_order": "none"}, "notes_on_the_results": {"notes": ["By Löwdin's projections in the DFT code, Au's d orbitals hold 9.60 electrons, and dxy + dx²−y² − (dxz + dyz)/2 − dz² is −0.03, with z along the axis of Vzz. These counts move charge from anions to cations, so they compare only between sites with like neighbours, and to about 0.03 electron. A positive imbalance makes Vzz more positive, but uneven p orbitals, which aren't counted, often outweigh it.", "The gradient at Au is less sure than the known error says. Those of linear gold(I) were 11 to 38% too small, and those of square-planar gold(III) up to 1.9 mm/s off, most of all where the measured one is near zero.", "At Ge and Te, a coarser mesh of k-points may change the gradient by up to a quarter, or by 0.04 × 10²¹ V/m² where it is small."]}, "run_times": {"this_property": ["r²SCAN single point with electric field gradients (4 atoms, 12,544 k-points): 3.4 min on 4 vCPUs (Intel Xeon).", "r²SCAN single point with electric field gradients on a coarser k-mesh as a check (4 atoms, 5,324 k-points): 34 s on 4 vCPUs (Intel Xeon).", "r²SCAN single point (4 atoms, 2,704 k-points): 42 s on 4 vCPUs (Intel Xeon).", "Together these used 19 vCPU-minutes."]}}